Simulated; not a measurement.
{"formula": "TiRhIrIn", "space_group": "I-4m2", "property": "optical response and colour of a metal", "method": {"name": "r²SCAN", "program": "dft", "known_error": "In our tests on 21 metals, its reflectance near 633 nm missed the measured one by 4 percentage points in the median, but by 19 to 28 in copper, TiN and AuAl₂, and in an earlier test by 38 in VN."}, "notes": ["The spectrum is that of independent particles, without local fields or spin–orbit coupling. The free electrons' damping isn't calculated, but taken as 0.1 eV. The transitions between bands are smeared by 0.1 eV, and their lifetimes, which would smooth peaks and dips, are left out.", "A reflectance is a flat surface's at normal incidence, and the colour is that of its mirror reflection in daylight. They and ε are means over polarisations. The film is free-standing and has that mean ε, and the sunlight is AM1.5G. The sphere is far smaller than the wavelength, and a value for a range is a mean over photon energy.", "The lowest plasmon is taken as the first energy at which ε₁ rises through zero with an ε₂ under 2, or under 5 if that zero is sharp. The strongest peak of energy loss can lie far higher. Over 8 eV ε₁ often grazes zero, so the plasmon can be many eV wide, and another zero could have counted. Its energy hasn't been tested against measurement."], "caution": "Some of these results are doubtful; see the notes after them.", "structure": {"cell": {"a": 4.219, "c": 7.002}, "sites": [["Ti", "2a", 0, 0, 0], ["Rh", "2c", 0, 0.5, 0.25], ["Ir", "2d", 0, 0.5, 0.75], ["In", "2b", 0, 0, 0.5]], "relaxed_in": "r²SCAN", "starting_structure": "a calculated one from the Alexandria database"}, "values": {"unscreened_plasma_energy_of_free_electrons_eV": 4.63, "least_unscreened_plasma_energy_over_polarisations_eV": 1.9, "polarisation_of_plasmon_and_onset": "along c", "lowest_plasmon_eV": 13.03, "interband_onset_eV": null, "reflectance_percent": {"450 nm": 56, "550 nm": 52, "633 nm": 52, "650 nm": 52}, "permittivity_at_633_nm": {"ε1": 14, "ε2": 28}, "interband_ε2": {"0.5 eV": 5.3, "0.75 eV": 12, "1 eV": 16, "1.25 eV": 15, "1.5 eV": 18, "2 eV": 28, "3 eV": 25, "5 eV": 9.0}, "colour_CIELAB": {"L*": 77, "a*": 2, "b*": -3, "C*": 4}, "sunlight_absorbed_by_an_opaque_piece_percent": 43, "daylight_through_a_10_nm_film_percent": 16, "width_of_hyperbolic_range_eV": 1.02, "absorption_of_a_small_sphere_in_water_um2_per_um3": {"400 to 700 nm": 8.5, "700 to 1350 nm": 4.6}, "mean_interband_ε2_from_800_to_2500_nm": 14}, "ground_state": {"method": "r²SCAN", "program": "dft", "energy_above_hull_meV_per_atom": 20, "magnetic_order": "none"}, "notes_on_the_results": {"notes": ["The free electrons' plasma energy is 4.63 eV (1.9 across c and 7.6 along c). The plasmon is given for light polarised along c, where the crystal conducts best. That polarisation's ε₁ first rises through zero at 1.60 eV, but with an ε₂ of 8.2 that is too damped to count as a plasmon. The lowest zero that is sharp, or has little loss, is the plasmon at 13.03 eV.", "Up to 8 eV, the mean ε₂ of the transitions between bands has a local peak of 28 at 2.0 eV. For light polarised along c, the ε₂ of the transitions between bands is already over 1 at 0.3 eV, the lowest energy that is looked at, so no onset is given. A clear window, in which it stays under 1 just above the plasmon, is looked for only where the plasmon lies under 5 eV.", "At 633 nm, by axis, ε is 18 + 35i across c and 7.5 + 13i along c. Depending on the polarisation, it reflects 58% across c and 41% along c, a contrast of 18 points by the unrounded values.", "Between 0.5 and 5 eV, a small sphere of it in water absorbs with its most prominent peak at 1.51 eV, where its cross-section for each volume is 8.6 μm² per μm³ and ε is −3.2 + 7.8i for the polarisation that absorbs most. By 5 eV that cross-section has risen further, to 58. The sphere's plasmon needs ε₁ near −3.5 and a small ε₂.", "From 0.38 eV to 1.40 eV the crystal is hyperbolic: ε₁ is negative for one polarisation and positive for another, and in both larger in size than ε₂. The loss matters least at 0.56 eV, where ε is 30 + 11i across c and −159 + 33i along c. Its lower end is set by the positive ε₁, and just beyond it ε is 12 + 12i across c. Its upper end is set by the negative ε₁, and just beyond it ε is −7.3 + 7.3i along c.", "Its free electrons move almost only along one direction. Such a metal often opens a gap by a Peierls distortion, which needs a larger cell or less symmetry than the relaxation allows."]}, "run_times": {"this_property": ["r²SCAN single point with independent-particle optics (4 atoms, 10×10×10 k-mesh, 65 bands, k·p interpolation between the k-points): 53 s on 4 vCPUs (AMD EPYC)."]}}